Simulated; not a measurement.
{"formula": "Ti4NiSi", "space_group": "P4/mcc", "property": "orbital make-up of the electronic states", "method": {"name": "r²SCAN, with Löwdin's projections of the states", "program": "our DFT code", "known_error": "In our tests on 61 crystals, our DFT code and VASP agreed within 0.05 eV on a centre and 1 point on a share nine times in ten, but another choice of orbitals often changes a share by 10 to 60% of itself, and typically moves a centre by 0.1 eV, or by 0.3 for an early metal's d and 0.7 for a metal's p."}, "notes": ["Our DFT code projects the states on free atoms' orbitals, made orthogonal by Löwdin's method, and our own script averages over energy, so counts and shares are approximate.", "A shell's centre is the mean energy of the middle 80% of its filled states, over all its element's atoms, and its marks are the means around their 10% and 90% points. Its count includes its share of the bonds, so a formally empty shell has one too.", "Energies are from the Fermi level, and states are counted down to −12 eV, or −17 for Ti 3d and Si 3p. A shell may have gaps between its marks, so its centre is a mean and needn't be a level. Weight in a distant band can pull a mark far out, and the centre too.", "Densities of states are of both spins, and are converged to about 5%, except beside narrow peaks and in dips. Those at the Fermi level are averaged over about 0.1 eV, so beside a steep edge they take in its tail.", "The rest of the states lies in shells that aren't named, such as most elements' outer s, or in no orbital, as between the atoms. Most metals' empty p shells aren't projected on, so their neighbours' counts and shares take in part of that weight."], "caution": "The crystal's structure or ground state is in some doubt; see the notes after the results.", "structure": {"cell": {"a": 6.095, "c": 4.926}, "sites": [["Ti", "8m", 0.155, 0.3379, 0], ["Ni", "2a", 0, 0, 0.25], ["Si", "2c", 0.5, 0.5, 0.25]], "relaxed_in": "r²SCAN", "starting_structure": "a calculated one from the Alexandria database"}, "values": {"filled_shells": {"Ti 3d": {"electrons_per_atom": 2.9, "centre_eV": -1.34, "lower_mark_eV": -3.6, "upper_mark_eV": -0.3}, "Ni 3d": {"electrons_per_atom": 8.8, "centre_eV": -2.63, "lower_mark_eV": -3.5, "upper_mark_eV": -1.4}, "Si 3p": {"electrons_per_atom": 3.2, "centre_eV": -3.41, "lower_mark_eV": -7.1, "upper_mark_eV": -1.3}}, "states_at_the_fermi_level_per_eV_per_atom": 0.8, "mean_states_per_eV_per_atom_in_ranges_from_the_fermi_level": {"−1.5 to 0 eV": 1.08, "−0.3 to 0 eV": 1.0, "0 to 0.3 eV": 0.87, "0 to 1.5 eV": 0.92}, "shares_at_the_fermi_level_percent": {"Ti 3d": 80, "Ni 3d": 6, "Si 3p": 2, "the rest": 11}, "states_at_the_fermi_level_per_eV_per_atom_of_its_element": {"Ti 3d": 0.96, "Ni 3d": 0.3, "Si 3p": 0.11}}, "ground_state": {"method": "r²SCAN", "program": "our DFT code", "energy_above_hull_meV_per_atom": 32, "magnetic_order": "antiferromagnetic"}, "notes_on_the_results": {"notes": ["Within 1.5 eV of the Fermi level the density of states, per eV and atom and averaged over about 0.1 eV, is highest (1.47) at −0.70 eV. It stays above half of that from −1.03 to +0.42 eV. Within 1.5 eV of the Fermi level it is lowest (0.64) at −1.10 eV.", "The remaining notes are on the crystal's structure and ground state.", "DFT often gives a metal weak moments that the real one lacks, so this one's may not be real."]}, "run_times": {"this_property": ["Our DFT code, r²SCAN single point with density of states (12 atoms, 252 k-points, 1,573-point k-mesh for the density of states, spin-polarised): 38 s on 16 vCPUs (AMD EPYC)."]}}